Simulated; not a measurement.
{"formula": "C22H22CuN8O4", "space_group": "P-1", "property": "magnetic ground state among collinear orders", "method": {"name": "r²SCAN+rVV10", "program": "dft", "known_error": "On insulators without a U in our tests, it told rightly whether a magnet has a net moment or is an antiferromagnet in 124 of 135, missed measured ordered moments by 0.4 μB on average, and gave an order to 9 of 22 that really have none. Its competing phases and elements may have used any of our builds. Put on one zero, their energies agreed within 0.13 meV per atom in nine of ten, but about one magnetic run in fifty ended in another state."}, "notes": ["The moments are spins alone, and a site's is that within a sphere whose radius is about 0.4 of its atom's shortest bond.", "A label such as N1 counts that element's sites, in the structure's order.", "Without a U, the gap in r²SCAN+rVV10 of a compound with moments on an open d shell can be several times too narrow."], "caution": "Some of these results are doubtful; see the notes after them.", "structure": {"cell": {"a": 4.876, "b": 10.882, "c": 11.55, "alpha": 113.38, "beta": 102.51, "gamma": 89.67}, "sites": [["Cu", "1a", 0, 0, 0], ["C", "2i", 0.0595, 0.3452, 0.805], ["C", "2i", 0.1109, 0.2706, 0.6829], ["C", "2i", 0.1916, 0.9158, 0.3486], ["C", "2i", 0.192, 0.4737, 0.8769], ["C", "2i", 0.3042, 0.9205, 0.7886], ["C", "2i", 0.2922, 0.3271, 0.6342], ["C", "2i", 0.3765, 0.5297, 0.8303], ["C", "2i", 0.3605, 0.8176, 0.6657], ["C", "2i", 0.4075, 0.1395, 0.936], ["C", "2i", 0.425, 0.4546, 0.7072], ["C", "2i", 0.4851, 0.3372, 0.0921], ["O", "2i", -0.0027, 0.1443, 0.6055], ["O", "2i", 0.4289, 0.7418, 0.0168], ["N", "2i", 0.1261, 0.8907, 0.8457], ["N", "2i", 0.2323, 0.1504, 0.0123], ["N", "2i", 0.2829, 0.2769, 0.1121], ["N", "2i", 0.449, 0.0411, 0.831], ["H", "2i", 0.0813, 0.6965, 0.1564], ["H", "2i", 0.0887, 0.9205, 0.257], ["H", "2i", 0.041, 0.7938, 0.8017], ["H", "2i", 0.1562, 0.5323, 0.9719], ["H", "2i", 0.2524, 1.0167, 0.4235], ["H", "2i", 0.2669, 0.7176, 0.6428], ["H", "2i", 0.3771, 0.86, 0.3355], ["H", "2i", 0.2742, 0.8472, 0.5859], ["H", "2i", 0.3276, 0.2678, 0.539], ["H", "2i", 0.4119, 0.1845, 0.3241], ["H", "2i", 0.4312, 0.5028, 0.3295]], "relaxed_in": "r²SCAN+rVV10", "starting_structure": "a measured one from the Crystallography Open Database"}, "values": {"magnetic_order": "ferromagnetic", "kind_of_order_is_decided_in_this_method": false, "net_moment_μB_per_formula_unit": 1.0, "magnetisation_T": 0.021, "site_moments_μB": {"Cu": 0.65, "N1": 0.03, "N2": 0.06}, "list_of_orders": [{"order": "spins opposed in none of the Cu–Cu pairs at 4.88 Å, all at 10.88 Å and none at 11.52 Å", "energy_meV_per_magnetic_atom": 0.0}, {"order": "spins opposed in none of the Cu–Cu pairs at 4.88 Å, none at 10.88 Å and all at 11.52 Å", "energy_meV_per_magnetic_atom": 0.0}, {"order": "spins opposed in none of the Cu–Cu pairs at 4.88 Å, all at 10.88 Å and all at 11.52 Å", "energy_meV_per_magnetic_atom": 0.0}, {"order": "parallel spins", "energy_meV_per_magnetic_atom": 0}, {"order": "spins opposed in all of the Cu–Cu pairs at 4.88 Å, none at 10.88 Å and none at 11.52 Å", "energy_meV_per_magnetic_atom": 0.1}]}, "ground_state": {"method": "r²SCAN+rVV10", "program": "dft", "energy_above_hull_meV_per_atom": 243}, "notes_on_the_results": {"notes": ["By their coarse meshes of k-points, the list's energies can be several meV off.", "The lowest orders that were compared lie within 1 meV per magnetic atom of each other, so in this method the crystal would order only below about 10 K, if at all, unless other pairs of spins couple more strongly.", "Its volume ends 6% smaller than in the measured structure from which it began. The calculation leaves out thermal and zero-point expansion.", "The magnetic order is undecided, since the lowest states are too close to rank with confidence. One of them has opposed spins and no net moment, and the values are for another.", "This is the lowest state found from nine collinear starts. The list's distances and energies, per Cu, are from rougher runs with fewer k-points, on the structure relaxed from parallel spins. With the full k-points, and relaxed only where that promised a gain, the best other state lies within 0.1 meV per Cu of it. The list leaves out further states, from +0.1 up."]}}